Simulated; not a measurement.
{"formula": "LiYbNb2O6F", "space_group": "I-4m2", "property": "band gap", "method": {"name": "HSE06, without phonons or spin–orbit coupling", "program": "dft", "known_error": "In our tests on two compounds of divalent ytterbium, HSE06's gap without spin–orbit coupling was 0.3 and 0.85 eV narrower than the measured one."}, "notes": ["HSE06 with spin–orbit coupling isn't set up here for magnets.", "Spin–orbit coupling, which is left out, splits a partly filled f shell, and may change this gap markedly.", "Coordinates of k are in the reciprocal axes of the conventional cell.", "The remaining notes are on the crystal's structure and ground state.", "r²SCAN binds trivalent Yb too weakly, by about 0.6 eV for each Yb atom beyond its usual error, and divalent YbCl₂ by 0.4, in our tests against measurement. It also puts Yb's filled 4f levels too high, which narrows the gap of a compound of divalent Yb or closes it.", "r²SCAN can give a metal moments that are too large, or that the real one lacks, and can choose the wrong order."], "caution": "Some of these results are doubtful; see the notes after them.", "values": {"band_gap_eV": 0.17, "gap_type": "indirect", "valence_top_at": "zone-boundary point k = (0.5, 0.5, 0)", "conduction_bottom_at": "Γ", "least_direct_gap_eV": 0.22, "least_direct_gap_at": "Γ", "band_gap_with_spin_orbit_eV": null}, "structure": {"cell": {"a": 3.818, "c": 19.876}, "sites": [["Li", "2a", 0, 0, 0], ["Yb", "2c", 0, 0.5, 0.25], ["Nb", "4f", 0, 0.5, 0.6348], ["O", "4e", 0, 0, 0.1624], ["O", "4e", 0, 0, 0.3357], ["O", "4f", 0, 0.5, 0.5456], ["F", "2d", 0, 0.5, 0.75]], "relaxed_in": "r²SCAN", "starting_structure": "a calculated one from the Alexandria database"}, "ground_state": {"method": "r²SCAN", "program": "dft", "energy_above_hull_meV_per_atom": 90, "band_gap_eV": 0.0, "band_gap_with_spin_orbit_eV": 0.0, "magnetic_order": "ferromagnetic", "kind_of_order_is_decided_in_this_method": false}, "notes_on_the_results": {"notes": ["HSE06 loses the moments that r²SCAN has, so its result is for a state without any.", "The remaining notes are on the crystal's structure and ground state.", "The magnetic order is undecided, since the lowest states are too close to rank with confidence.", "With an open 4f shell on Yb, the crystal may really have a gap: in our tests r²SCAN left none in NaYbS₂, to which HSE06 gave 2.2 eV.", "Spin–orbit coupling takes the ground state's largest spin moment from 0.30 to 0.20 μB."]}, "run_times": {"this_property": ["HSE06 single point with band energies, 2 runs (11 atoms, 147 k-points, spin-polarised): 2.8 min (bands at 3 k-points) and 5.7 min (bands at 7 k-points) on 16 vCPUs (Intel Xeon).", "PBEsol+U single point (11 atoms, 25 k-points, spin-polarised): 12 s on 4 vCPUs (Intel Xeon).", "HSE06 single point (11 atoms, 147 k-points, spin-polarised): 8.9 min on 16 vCPUs (Intel Xeon).", "Together these used 4.6 vCPU-hours."]}}